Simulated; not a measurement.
{"formula": "KHg2SnBr8", "space_group": "P-1", "property": "magnetic ground state among collinear orders", "method": {"name": "r²SCAN+rVV10", "program": "dft", "known_error": "On insulators without a U in our tests, it told rightly whether a magnet has a net moment or is an antiferromagnet in 124 of 135, missed measured ordered moments by 0.4 μB on average, and gave an order to 9 of 22 that really have none. Its competing phases and elements may have used any of our builds. Put on one zero, their energies agreed within 0.13 meV per atom in nine of ten, but about one magnetic run in fifty ended in another state."}, "notes": ["The moments are spins alone, and a site's is that within a sphere whose radius is about 0.4 of its atom's shortest bond.", "A label such as Br1 counts that element's sites, in the structure's order.", "The values with spin–orbit coupling rest on a further run, with no atom moved and the spins started along c. All the others leave it out."], "caution": "Some of these results are doubtful; see the notes after them.", "values": {"magnetic_order": "antiferromagnetic", "kind_of_order_is_decided_in_this_method": true, "net_moment_μB_per_formula_unit": 0.0, "site_moments_μB": {"Sn": [0.22, -0.22], "Br1": [0.07, -0.07], "Br2": [0.12, -0.12], "Br3": [0.06, -0.06]}, "with_spin_orbit": {"sizes_of_spin_moments_μB": {"Sn": 0.21}}, "without_it_on_the_same_k_points": {"sizes_of_spin_moments_μB": {"Sn": 0.22}}, "list_of_orders": [{"order": "the ground state's order (spins opposed in all of the Sn–Sn pairs at 6.81 Å, none at 6.97 Å and all at 9.21 Å)", "energy_meV_per_magnetic_atom": -3.5}, {"order": "spins opposed in none of the Sn–Sn pairs at 6.81 Å, all at 6.97 Å and none at 9.21 Å", "energy_meV_per_magnetic_atom": -2.8}, {"order": "spins opposed in none of the Sn–Sn pairs at 6.81 Å, none at 6.97 Å and all at 9.21 Å", "energy_meV_per_magnetic_atom": -2.6}, {"order": "spins opposed in all of the Sn–Sn pairs at 6.81 Å, all at 6.97 Å and none at 9.21 Å", "energy_meV_per_magnetic_atom": -2.3}, {"order": "parallel spins", "energy_meV_per_magnetic_atom": 0}]}, "structure": {"cell": {"a": 6.803, "b": 6.976, "c": 9.208, "alpha": 111.87, "beta": 91.56, "gamma": 100.77}, "sites": [["K", "1a", 0, 0, 0], ["Hg", "2i", 0.4862, 0.2401, 0.7931], ["Sn", "1b", 0, 0, 0.5], ["Br", "2i", 0.0919, 0.7164, 0.2119], ["Br", "2i", 0.1634, 0.804, 0.663], ["Br", "2i", 0.3798, 0.2623, 0.5324], ["Br", "2i", 0.4636, 0.2723, 0.0745]], "relaxed_in": "r²SCAN+rVV10", "starting_structure": "a calculated one from the Alexandria database"}, "ground_state": {"method": "r²SCAN+rVV10", "program": "dft", "energy_above_hull_meV_per_atom": 87}, "notes_on_the_results": {"notes": ["By their coarse meshes of k-points, the list's energies can be several meV off.", "The crystal's relaxation moved far from the starting structure.", "Spins are parallel out to 5.43 Å, and opposed in all of the Br2–Sn pairs at 5.97 Å and in all of the Br2–Br2 pairs at 6.30 Å. The spins form alternating (1 0 −1) layers, 5.5 Å apart. With its spins parallel, the net moment is 0.98 μB per formula unit, which counts the spin outside the spheres too.", "This is the lowest state found from 13 collinear starts. The list's distances and energies, per magnetic atom, are from rougher runs with fewer k-points, on the structure relaxed from parallel spins. With the two compared states relaxed and with the full k-points, this state lies 4.0 meV per magnetic atom below parallel spins. The list leaves out further states, from −1.1 up. In the list, the state at 0 is a metal. The atoms that count as magnetic here are all of the Sn and 1/4 of the Br.", "In r²SCAN+rVV10, a gap as narrow as this crystal's is often half the real one, or less.", "By the formula's charges, its Sn has a partly filled s shell, so in the real crystal those ions may split into two valences, and have no moments. In our tests the lowest forms of BaBiO₃, SrBiO₃ and BiO₂ had two Bi sites and no moments."]}}